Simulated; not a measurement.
{"formula": "Hf2Co7", "space_group": "Fmmm", "property": "plasma frequency and Fermi velocity", "method": {"name": "r²SCAN", "program": "The DFT code and BoltzTraP2 26.3.1", "known_error": "In our tests on 28 metals, its plasma frequencies missed the measured ones by 13% in the median and were mostly too high, most of all in the magnets Fe and FeSn, at 1.7 and 2.6 times the measured."}, "notes": ["BoltzTraP2 interpolated the bands from 1370 irreducible k-points. The sums over the Fermi surface are at 300 K, without spin–orbit coupling. The plasma frequency is Drude's, unscreened. All electrons are taken to have one mean free path λ, which isn't calculated. Correlations that make electrons heavier are left out.", "These are the figures of the magnetic order that is given, and can change much with that order.", "The remaining notes are on the crystal's structure and ground state.", "r²SCAN puts the magnetic metals Cr, Fe and Co too low in energy beside many of their compounds, so one that has been made can seem unstable, most of all where that element is among its competing phases.", "r²SCAN can give a metal moments that are too large, or that the real one lacks, and can choose the wrong order."], "structure": {"cell": {"a": 4.545, "b": 8.483, "c": 12.003}, "sites": [["Hf", "8i", 0, 0, 0.3632], ["Co", "4a", 0, 0, 0], ["Co", "8e", 0.25, 0.25, 0], ["Co", "16m", 0, 0.1667, 0.173]], "relaxed_in": "r²SCAN", "starting_structure": "a calculated one from the Materials Project"}, "values": {"plasma_frequency_eV": 3.32, "rms_fermi_velocity_1e5_m_per_s": 2.43, "resistivity_times_mean_free_path_1e-16_ohm_m2": 13.8, "lowest_plasma_frequency_eV": 2.47, "highest_plasma_frequency_eV": 3.8, "resistivity_times_mean_free_path_along_best_axis_1e-16_ohm_m2": 11.5, "resistivity_times_mean_free_path_along_worst_axis_1e-16_ohm_m2": 19.9, "spin_polarisation_of_current_percent": 37}, "ground_state": {"method": "r²SCAN", "program": "dft", "energy_above_hull_meV_per_atom": 23, "magnetic_order": "ferromagnetic"}, "notes_on_the_results": {"notes": ["The plasma frequency is 3.80 eV along c, 3.55 along a and 2.47 along b, with a root mean square of 3.32.", "The resistivity times λ is 11.5 × 10⁻¹⁶ Ω m² along c, 12.6 along a and 19.9 along b, with a harmonic mean of 13.8.", "The mean plasma frequency is 2.75 eV for the majority spin and 1.86 eV for the minority spin, which add in squares. In these sums the two spins have 0.19 and 0.73 states per eV and atom, with root-mean-square velocities of 4.46 and 1.53 × 10⁵ m/s. With one relaxation time, the current's spin polarisation is 37%, in favour of the majority spin.", "The remaining notes are on the crystal's structure and ground state.", "The crystal's relaxation began in space group C2/m with 9 atoms in the primitive cell, and ended within 0.03 Å of the higher symmetry of space group Fmmm."]}, "run_times": {"this_property": ["r²SCAN single point with band energies, 8 runs (9 atoms, 756 k-points, spin-polarised): from 34 s (bands at 244 k-points) to 98 s (bands at 457 k-points) on 16 vCPUs, summing to 6.6 min.", "BoltzTraP2, band interpolation and Boltzmann transport, 3 runs (9 atoms, 14 bands): from 7 s (186 irreducible k-points) to 16 s (1,370 irreducible k-points) on 4 vCPUs (Intel Xeon), summing to 30 s.", "Together these used 1.8 vCPU-hours."]}}